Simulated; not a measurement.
{"molecule": "MoCl(NMe2)", "what": "The cross section and rate for the ionisation of chloro(dimethylamido)molybdenum by electrons, with its polarisability, in the gas", "formula": "C2H6ClMoN", "ligands": {"NMe2": "dimethylamido"}, "about": "Each species is calculated as one molecule in vacuum, in its lowest form found. Molecules are chosen to fill series, and some have never been made.", "series": ["The ions of MCl(NMe2), in the gas", "The ions of MoClX, in the gas", "The ions of MoOₙCl(NMe2), in the gas", "The ions of MoClₙ(NMe2), in the gas", "The ions of MoCl₂₋ₙ(NMe2)ₙ, in the gas"], "method": {"structure": "The lowest form found of the neutral, a quintet, from starts that the learned potential OrbMol-v2 proposed. It was relaxed in ωB97X-D3(BJ), in PySCF.", "cross_section": "The binary-encounter-Bethe (BEB) model of Kim and Rudd (Phys. Rev. A 50, 3954), a formula with no fitted constant, on the binding and kinetic energies of Hartree–Fock orbitals from PySCF 2.15.1. Those are in def2-TZVP. The level with the largest share (91%) of the orbital that ωB97X-D3(BJ)'s ion lacks is moved to ωB97M-V's vertical ionisation energy, as is any that lies above that, and the others keep Hartree–Fock's energies, which are often too deep. The rates depend strongly on those levels, so they're rougher than the peak. It's the total over all the ions that a collision gives, but leaves out excitation followed by autoionisation. Orbitals of like energies are listed together. Atoms beyond Ne have that basis uncontracted, and SBKJC core potentials, after Huo and Kim (Chem. Phys. Lett. 319, 576). Ionisation from those cores is left out.", "on_G₀W₀'s_levels": "The same sum, on ωB97X-D3(BJ)'s orbitals in that basis, with their binding energies from PySCF's G₀W₀ (density-fitted, by analytic continuation), and with no level moved. Each estimates a band of the photoelectron spectrum, without spin–orbit coupling, though beyond about 20 eV a real band often breaks up into satellites. Levels that DFT puts deeper than 40 eV only keep DFT's energies, and are marked so. A level's make-up is Löwdin's, in the free atoms' orbitals. Each spin has levels of its own, which only roughly stand for the ion's multiplets.", "dipole_and_polarisability": "ωB97M-V without its VV10 term, in PySCF, with all electrons in x2c-TZVPPall and diffuse functions. The polarisability is the electronic part alone, from the dipole in small static fields."}, "checks_against_measurements": ["On 1 measured peak cross section of a transition metal's compound, BEB on Hartree–Fock's levels is off by 0.30 Å² (2.0%), but that is too few to judge. BEB on G₀W₀'s levels is off by 9.7%.", "The rates, and the cross sections away from the peak, aren't checked.", "On 23 measured first photoelectron bands of transition metals' compounds (mostly closed shells), G₀W₀ is off by a mean of 0.25 eV (2.6%) and at most 0.7 eV, which passes the limit of 5% that was set beforehand. Their deeper levels aren't checked.", "On 16 measured polarisabilities (of hydrides, halides, three metallocenes and OsO4), ωB97M-V is off by a mean of 0.31 Å³ (3.6%), which passes the limit of 6% that was set beforehand, as do its trends. It had no case like this one, so this counts as unchecked."], "doubts": ["Some of these results are doubtful; see the notes after them."], "vertical_ionisation_energy_eV": {"ωB97M-V": 7.48, "PBE0-D3(BJ)": 7.49, "r²SCAN-D4": 7.54, "B2GP-PLYP-D3(BJ)": 7.66, "CCSD(T)": 7.6}, "Hartree–Fock_orbitals_[binding_eV,kinetic_eV,electrons]": [[8.4, 32.3, 1, "moved to the ionisation energy"], [9.5, 36.4, 1], [9.9, 45.2, 1], [10.8, 40.3, 2], [11.3, 54.0, 1], [11.6, 22.6, 2], [12.0, 37.6, 1], [12.5, 31.0, 2], [12.8, 33.8, 1], [13.6, 37.0, 1], [14.1, 37.0, 1], [14.4, 33.5, 2], [15.2, 27.7, 2], [16.9, 34.7, 2], [17.1, 25.5, 1], [17.6, 28.5, 2], [17.7, 30.3, 1], [23.0, 40.7, 2], [26.3, 37.0, 2], [27.8, 15.4, 2], [32.5, 47.6, 2], [46.5, 51.2, 2], [47.9, 49.5, 1], [53.6, 49.5, 3], [79.1, 33.1, 1], [84.2, 32.4, 1], [306.4, 435.9, 4], [423.5, 601.9, 2]], "BEB_cross_section_Å²": {"8 eV": 0.0664, "10 eV": 0.376, "12 eV": 1.05, "15 eV": 2.9, "20 eV": 6.36, "30 eV": 11.2, "50 eV": 15.0, "70 eV": 15.8, "100 eV": 15.3, "200 eV": 12.1, "500 eV": 7.13, "1000 eV": 4.32}, "its_peak": {"eV": 73, "Å²": 15.8}, "BEB_rate_coefficient_for_Maxwellian_electrons_m³_per_s": {"kT = 2 eV": {"value": 6.4e-16, "with_the_methods'_highest_and_lowest_ionisation_energies": [6e-16, 6.4e-16]}, "kT = 3 eV": {"value": 4.2e-15, "with_the_methods'_highest_and_lowest_ionisation_energies": [4.1e-15, 4.2e-15]}, "kT = 5 eV": {"value": 2.4e-14, "with_the_methods'_highest_and_lowest_ionisation_energies": [2.4e-14, 2.4e-14]}, "kT = 10 eV": {"value": 1.2e-13, "with_the_methods'_highest_and_lowest_ionisation_energies": [1.1e-13, 1.2e-13]}}, "on_G₀W₀'s_levels": {"G₀W₀_levels_[binding_eV,kinetic_eV,electrons,make-up]": [[7.7, 32.1, 1, "40% Mo 5s, 36% Mo 4d"], [8.1, 50.9, 1, "70% Mo 4d, 26% Cl 3p"], [8.6, 46.9, 1, "68% Mo 4d"], [8.9, 52.9, 1, "97% Mo 4d"], [9.4, 41.0, 1, "62% N 2p"], [9.7, 41.9, 1, "38% Mo 4d, 36% N 2p"], [10.8, 22.4, 1, "93% Cl 3p"], [10.8, 25.1, 1, "87% Cl 3p"], [11.0, 28.0, 1, "75% Cl 3p"], [11.4, 27.2, 1, "73% Cl 3p, 26% Mo 4d"], [11.5, 32.5, 1, "62% Cl 3p"], [11.8, 32.4, 1, "59% Cl 3p"], [12.5, 36.1, 1, "27% Cl 3p, 24% N 2p"], [12.9, 37.1, 1, "23% Cl 3p, 22% Mo 4d"], [13.6, 33.9, 2, "53% C 2p, 34% H 1s"], [14.4, 28.3, 2, "59% C 2p, 38% H 1s"], [15.6, 35.7, 2, "46% C 2p, 30% N 2p"], [16.0, 26.7, 2, "51% C 2p, 25% H 1s"], [16.3, 30.1, 2, "46% C 2p, 22% H 1s"], [20.5, 41.8, 2, "31% H 1s, 22% C 2s"], [23.4, 15.6, 2, "92% Cl 3s"], [23.4, 38.2, 2, "48% C 2s, 31% H 1s"], [27.8, 48.2, 2, "42% N 2s, 26% C 2s"], [43.2, 50.8, 2, "100% Mo 4p", "DFT's"], [44.1, 49.5, 1, "96% Mo 4p", "DFT's"], [46.4, 49.9, 3, "99% Mo 4p", "DFT's"], [70.9, 33.2, 1, "98% Mo 4s", "DFT's"], [73.3, 33.0, 1, "98% Mo 4s", "DFT's"], [280.5, 435.5, 4, "99% C 1s", "DFT's"], [392.5, 601.4, 2, "100% N 1s", "DFT's"]], "BEB_cross_section_Å²": {"8 eV": 0.0303, "10 eV": 0.66, "12 eV": 1.85, "15 eV": 4.28, "20 eV": 8.36, "30 eV": 13.7, "50 eV": 17.7, "70 eV": 18.4, "100 eV": 17.7, "200 eV": 13.8, "500 eV": 8.03, "1000 eV": 4.85}, "its_peak": {"eV": 69, "Å²": 18.4}, "BEB_rate_coefficient_for_Maxwellian_electrons_m³_per_s": {"kT = 2 eV": 9.7e-16, "kT = 3 eV": 6.1e-15, "kT = 5 eV": 3.3e-14, "kT = 10 eV": 1.5e-13}, "agreement": "Its first level, at 7.74 eV, is 3% above ωB97M-V's vertical ionisation energy. Its peak is 17% above that on Hartree–Fock's levels, and its rate at kT = 3 eV is 45% above theirs."}, "in_ωB97M-V": {"dipole_moment_D": 4.13, "mean_polarisability_Å³": 15.0}, "atoms_in_ωB97X-D3(BJ)_Å": "Mo 0.000 0.000 0.000; Cl -1.385 1.626 0.891; C 2.731 0.238 -1.158; N 1.349 -0.166 -1.363; C 1.027 -0.314 -2.773; H 3.415 -0.542 -1.514; H 2.961 1.165 -1.699; H 2.929 0.400 -0.096; H -0.031 -0.557 -2.900; H 1.240 0.608 -3.331; H 1.616 -1.125 -3.218", "notes_on_the_results": {"doubts": ["In the reference determinant of B2GP-PLYP-D3(BJ), MoCl(NMe2)⁺ at the neutral's structure is a mixture of spins (⟨S²⟩ is 4.18, against 3.75 for a pure quartet), which makes B2GP-PLYP-D3(BJ) less sure."]}, "run_times": ["ωB97X-D3(BJ) relaxations of a neutral species, with its vibrations, and its single points in four functionals and with spin–orbit coupling, and its ions at that structure, its Hartree–Fock orbitals and its dipole in small fields, in PySCF (11 atoms): 1,150 s on 8 vCPUs (AMD EPYC).", "ωB97X-D3(BJ) single points of a neutral and its cation, with the neutral's Hartree–Fock orbitals and G0W0 levels, in PySCF (11 atoms): 131 s on 4 vCPUs (AMD EPYC)."]}